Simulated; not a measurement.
{"formula": "Tl2(SH)Cl", "space_group": "P2_1/m", "property": "orbital make-up of the electronic states", "method": {"name": "r²SCAN+rVV10, with Löwdin's projections of the states", "program": "our DFT code", "known_error": "In our tests on 61 crystals, our DFT code and VASP agreed within 0.05 eV on a centre and 1 point on a share nine times in ten, but another choice of orbitals often changes a share by 10 to 60% of itself, and typically moves a centre by 0.1 eV, or by 0.3 for an early metal's d and 0.7 for a metal's p."}, "notes": ["Our DFT code projects the states on free atoms' orbitals, made orthogonal by Löwdin's method, and our own script averages over energy, so counts and shares are approximate.", "A shell's centre is the mean energy of the middle 80% of its filled states, over all its element's atoms, and its marks are the means around their 10% and 90% points. Its count includes its share of the bonds, so a formally empty shell has one too.", "The shares of the highest filled and the lowest empty state are means over any states that are degenerate with them. Those within 0.3 eV can differ, since a flatter band nearby can outweigh that state.", "The rest of the states lies in shells that aren't named, such as most elements' outer s, or in no orbital, as between the atoms.", "These states are calculated without spin–orbit coupling, which would split Tl 6p.", "The remaining notes are on the crystal's structure and ground state.", "Without spin–orbit coupling, the gap in r²SCAN+rVV10 of a halide of Tl or Pb is typically about 10% too narrow.", "With spin–orbit coupling a gap in r²SCAN+rVV10 is usually too narrow, so it needn't be nearer the real one than the gap without."], "caution": "The crystal's structure or ground state is in some doubt; see the notes after the results.", "structure": {"cell": {"a": 6.624, "b": 4.629, "c": 8.674, "beta": 111.68}, "sites": [["Tl", "2e", 0.1593, 0.25, -0.0452], ["Tl", "2e", 0.6764, 0.25, 0.4131], ["H", "2e", 0.6556, 0.25, 0.7365], ["S", "2e", 0.5517, 0.25, 0.8441], ["Cl", "2e", 0.0603, 0.25, 0.3222]], "relaxed_in": "r²SCAN+rVV10", "starting_structure": "a calculated one from the Alexandria database"}, "values": {"filled_shells": {"Tl 6s": {"electrons_per_atom": 1.9, "centre_eV": -4.09, "lower_mark_eV": -6.0, "upper_mark_eV": -0.8}, "Tl 6p": {"electrons_per_atom": 0.9, "centre_eV": null, "lower_mark_eV": null, "upper_mark_eV": -0.9}, "H 1s": {"electrons_per_atom": 0.5, "centre_eV": -5.06, "lower_mark_eV": -6.4, "upper_mark_eV": -3.7}, "S 3p": {"electrons_per_atom": 4.6, "centre_eV": -2.45, "lower_mark_eV": -5.7, "upper_mark_eV": -0.5}, "Cl 3p": {"electrons_per_atom": 5.4, "centre_eV": -2.5, "lower_mark_eV": -4.3, "upper_mark_eV": -1.5}}, "shares_within_0.3_eV_of_the_valence_band_top_percent": {"S 3p": 50, "Tl 6s": 27, "Cl 3p": 13, "Tl 6p": 8, "the rest": 1}, "shares_within_0.3_eV_of_the_conduction_band_bottom_percent": {"Tl 6p": 75, "S 3p": 3, "H 1s": 2, "Cl 3p": 2, "Tl 6s": 2, "the rest": 17}, "shares_of_the_highest_filled_state_percent": {"S 3p": 42, "Tl 6s": 33, "Cl 3p": 19, "Tl 6p": 5, "the rest": 1}, "shares_of_the_lowest_empty_state_percent": {"Tl 6p": 77, "H 1s": 1, "Cl 3p": 1, "Tl 6s": 1, "S 3p": 1, "the rest": 20}}, "ground_state": {"method": "r²SCAN+rVV10", "program": "our DFT code", "energy_above_hull_meV_per_atom": 22, "magnetic_order": "none"}, "notes_on_the_results": {"notes": ["Part of Tl 6p lies far down, among the s bands, which pull its lower mark down to −13.9 eV, and can pull its centre too, which comes out at −4.31 eV, so neither is given as a value.", "Energies are from the valence-band top, and states are counted down to −12 eV, or −17 for Tl 6s, Tl 6p, S 3p and Cl 3p. A shell may have gaps between its marks, so its centre is a mean and needn't be a level. Weight in a distant band can pull a mark far out, and the centre too.", "The remaining notes are on the crystal's structure and ground state.", "The crystal's relaxation moved far from the starting structure."]}, "run_times": {"this_property": ["Our DFT code, r²SCAN+rVV10 single point with density of states (10 atoms, 72 k-points, 756-point k-mesh for the density of states): 30 s on 16 vCPUs (Intel Xeon)."]}}